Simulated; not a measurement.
{"material": "amorphous Hf₅₄La₄₆ oxynitride with 15% N", "family": "amorphous high-κ oxides", "design": {"base": "Hf", "second": "La", "second_percent": 46, "third": null, "third_percent": 0, "fourth": null, "fourth_percent": 0, "nitrogen": 15}, "nominal_atomic_percent": {"Hf": 20.4, "La": 17.38, "N": 9.33, "O": 52.88}, "method": "One cell of this glass, which learned potentials quenched from the melt and DFT then relaxed. One cell's values scatter about the glass's. Springs kept the hot anions from pairing. So fast a quench leaves more disorder than a real glass has, and the composition may really crystallise or unmix. VASP then calculated the cells in r²SCAN+rVV10 at one k-point, without spin. A cell counts as relaxed if no force is over 0.15 eV/Å. A learned potential proposes how the ions follow a strain or a field, and directions in which it slides are pinned. That can leave one cell's modulus a fifth too high. The moduli are Voigt's averages, an upper bound. Neighbours are counted within 1.32 times the cation's usual distance to its three nearest anions, and their means are over the cations. The mean bond length averages each kind of bond's median. The formation energy is from the elements' crystals and molecules, whose runs had their own cutoff and k-meshes, with no correction. The electrons' responses are plain r²SCAN's. The spectrum is of independent electrons on a finer mesh, with the empty bands raised by HSE06's shift. Tauc's line is fitted where α is 30,000 to 200,000 per cm, and no gap is given where it ends well below the cells' lowest transitions. The index is at 633 nm, from ε∞ in a finite field, with that spectrum's dispersion.", "check_against_measurements": {"summary": "Against measurements on dense films and bulk glasses of oxides and oxynitrides, this method's mean error, and its root-mean-square error in a change, were: density 1% low and 5% (45 cases); Young's modulus 18% low and 21% (29 cases); index 1% high and 3% (34 cases); dielectric constant κ 3% low and 37% (76 cases); Tauc gap 13% low and 23% (31 cases, and 1 with no value). Over amorphous materials of all sorts, they were 1% high and 2% for 50 bond lengths, and 1% high and 13% for 53 coordination numbers. No formation energy or thermal conductivity was compared.", "properties": {"density": {"bar": "met", "least_change_taken_as_resolved": "12%"}, "Young's modulus": {"bar": "missed, with an error in a change of 21% (23% among films), against a bar of 11% and 64% for predicting no change", "least_change_taken_as_resolved": "26%"}, "refractive index": {"bar": "missed, with an error in a change of 4.1% among films, against a bar of 3.5% and 19% for predicting no change", "least_change_taken_as_resolved": "7%"}, "dielectric constant κ": {"bar": "missed, with an error in a change of 37% (45% among films), against a bar of 15% and 90% for predicting no change", "least_change_taken_as_resolved": "57%"}, "Tauc gap": {"bar": "missed, with an error in a change of 23%, against a bar of 9% and 39% for predicting no change", "least_change_taken_as_resolved": "26%"}, "mean bond length": {"bar": "missed, with an error in a change of 2.7% among films, against a bar of 2% and 22% for predicting no change", "least_change_taken_as_resolved": "4%"}, "mean coordination number": {"bar": "missed, with an error in a change of 13% (15% among films), against a bar of 10% and 69% for predicting no change", "least_change_taken_as_resolved": "17%"}}}, "known_limit": "In the comparison with measurements, five of nine films with much La or Zr had a calculated κ of 1.6 to 1.8 times the measured one, though two of LaLuO₃ had a third too little. So a rise in κ that comes from adding either may not be real.", "atoms_in_the_cell": {"Hf": 20, "La": 17, "N": 9, "O": 52}, "density_g_per_cm3": 7.805, "youngs_modulus_gpa": 104.063, "mean_coordination": 6.162, "mean_bond_length_angstrom": 2.287, "formation_energy_ev_per_atom": -3.411, "bulk_modulus_gpa": 103.338, "shear_modulus_gpa": 39.058, "failures": [], "structure_from_the_learned_potential": {"cubic_cell_side_angstrom": 11.39, "positions_angstrom": {"Hf": [[11.204, 8.339, 10.161], [9.599, 2.63, 1.099], [1.644, 9.578, 2.494], [9.487, 8.763, 6.628], [5.02, 10.276, 0.581], [1.175, 2.827, 2.162], [2.617, 10.829, 9.604], [10.826, 10.918, 0.705], [1.848, 5.95, 2.112], [1.511, 10.141, 6.082], [9.1, 3.196, 7.352], [8.287, 6.558, 9.001], [7.65, 0.403, 1.505], [8.021, 8.784, 0.193], [3.627, 3.946, 4.083], [8.163, 6.143, 5.48], [2.971, 8.113, 8.229], [10.581, 5.645, 0.194], [2.275, 5.125, 10.317], [10.816, 4.709, 4.027]], "La": [[8.458, 0.34, 9.209], [6.167, 1.583, 6.438], [2.266, 2.605, 6.836], [6.207, 6.478, 2.694], [6.893, 9.825, 3.969], [4.936, 2.093, 9.542], [3.912, 0.318, 3.702], [7.764, 3.025, 3.879], [5.152, 6.781, 10.667], [5.301, 5.298, 7.094], [10.142, 8.019, 3.012], [10.439, 0.721, 4.578], [0.483, 2.195, 9.909], [5.259, 3.228, 1.268], [0.186, 5.843, 7.422], [6.063, 9.426, 7.895], [3.519, 7.578, 4.787]], "N": [[5.571, 3.774, 3.472], [0.496, 6.364, 10.253], [11.01, 5.963, 2.152], [0.178, 10.982, 2.645], [10.443, 2.91, 3.016], [7.605, 2.474, 1.486], [2.49, 9.885, 4.395], [5.745, 11.361, 2.127], [1.451, 4.356, 3.55]], "O": [[3.102, 2.39, 2.47], [10.215, 1.836, 8.415], [9.273, 7.048, 10.849], [1.528, 7.657, 3.113], [4.585, 7.802, 7.038], [0.231, 8.936, 0.793], [7.921, 7.35, 7.194], [2.942, 6.356, 0.442], [6.013, 0.254, 8.32], [10.831, 3.88, 5.988], [2.893, 10.251, 7.607], [6.582, 5.599, 9.113], [7.19, 8.202, 9.723], [10.314, 7.86, 8.275], [10.897, 9.818, 5.674], [8.53, 8.313, 4.846], [1.711, 7.962, 6.658], [1.499, 8.994, 9.401], [9.509, 5.076, 8.248], [3.798, 3.806, 10.641], [8.674, 5.227, 3.749], [0.856, 11.258, 10.537], [3.67, 5.841, 3.107], [3.344, 4.918, 5.831], [8.192, 7.655, 1.899], [3.765, 2.141, 5.156], [5.177, 8.483, 3.546], [3.334, 6.254, 8.964], [8.282, 0.504, 3.46], [8.968, 10.096, 1.574], [7.004, 10.707, 11.139], [1.102, 0.718, 5.91], [4.105, 0.237, 10.738], [5.95, 5.317, 0.781], [10.36, 6.517, 5.4], [3.218, 10.179, 1.52], [7.616, 4.37, 6.289], [8.366, 10.185, 7.326], [4.17, 9.128, 9.677], [1.265, 4.204, 0.663], [8.629, 1.87, 5.86], [6.242, 6.394, 5.103], [0.119, 1.699, 0.812], [7.547, 2.414, 8.402], [4.63, 3.021, 7.574], [5.612, 11.013, 5.397], [9.688, 9.733, 10.466], [2.537, 1.335, 8.849], [9.298, 0.885, 0.07], [9.952, 3.863, 11.021], [1.395, 4.074, 8.71], [5.958, 8.461, 0.743]]}}, "structure_relaxed_by_dft": {"cubic_cell_side_angstrom": 11.359, "positions_angstrom": {"Hf": [[11.181, 8.33, 10.145], [9.55, 2.647, 1.073], [1.644, 9.558, 2.471], [9.46, 8.736, 6.615], [5.011, 10.232, 0.559], [1.151, 2.808, 2.153], [2.624, 10.816, 9.584], [10.8, 10.91, 0.703], [1.855, 5.938, 2.093], [1.509, 10.096, 6.068], [9.066, 3.192, 7.365], [8.284, 6.565, 8.986], [7.631, 0.399, 1.535], [8.002, 8.762, 0.194], [3.605, 3.921, 4.06], [8.134, 6.133, 5.463], [2.952, 8.091, 8.222], [10.565, 5.637, 0.198], [2.274, 5.105, 10.284], [10.791, 4.71, 4.015]], "La": [[8.43, 0.312, 9.191], [6.159, 1.557, 6.408], [2.281, 2.61, 6.828], [6.209, 6.424, 2.666], [6.876, 9.758, 3.957], [4.983, 2.119, 9.531], [3.896, 0.289, 3.707], [7.753, 3.036, 3.896], [5.14, 6.751, 10.619], [5.286, 5.298, 7.068], [10.118, 8.026, 3.014], [10.418, 0.731, 4.615], [0.475, 2.185, 9.875], [5.237, 3.186, 1.272], [0.193, 5.823, 7.403], [6.02, 9.413, 7.85], [3.509, 7.544, 4.762]], "N": [[5.564, 3.758, 3.451], [0.502, 6.357, 10.21], [10.98, 5.96, 2.162], [0.193, 10.987, 2.647], [10.396, 2.911, 2.998], [7.563, 2.464, 1.489], [2.492, 9.834, 4.381], [5.722, 11.318, 2.121], [1.445, 4.336, 3.533]], "O": [[3.081, 2.372, 2.468], [10.178, 1.809, 8.393], [9.262, 7.051, 10.838], [1.531, 7.635, 3.087], [4.559, 7.783, 7.013], [0.242, 8.921, 0.805], [7.901, 7.333, 7.172], [2.947, 6.348, 0.424], [5.981, 0.263, 8.298], [10.802, 3.858, 5.98], [2.897, 10.21, 7.586], [6.574, 5.598, 9.072], [7.19, 8.2, 9.681], [10.273, 7.85, 8.269], [10.866, 9.799, 5.669], [8.511, 8.284, 4.833], [1.682, 7.93, 6.656], [1.49, 8.994, 9.371], [9.478, 5.066, 8.23], [3.763, 3.771, 10.629], [8.631, 5.222, 3.726], [0.859, 11.236, 10.52], [3.669, 5.801, 3.077], [3.306, 4.894, 5.813], [8.17, 7.631, 1.907], [3.797, 2.13, 5.143], [5.139, 8.455, 3.496], [3.339, 6.224, 8.926], [8.251, 0.476, 3.481], [8.959, 10.053, 1.586], [6.989, 10.681, 11.115], [1.133, 0.714, 5.88], [4.123, 0.26, 10.704], [5.939, 5.269, 0.753], [10.327, 6.498, 5.384], [3.203, 10.157, 1.48], [7.588, 4.354, 6.267], [8.344, 10.171, 7.289], [4.168, 9.095, 9.661], [1.225, 4.211, 0.653], [8.599, 1.868, 5.867], [6.216, 6.397, 5.087], [0.093, 1.713, 0.796], [7.517, 2.417, 8.42], [4.642, 3.016, 7.554], [5.609, 10.925, 5.422], [9.667, 9.729, 10.438], [2.514, 1.328, 8.816], [9.26, 0.881, 0.087], [9.881, 3.888, 10.965], [1.381, 4.064, 8.677], [5.951, 8.415, 0.728]]}}, "run_times": ["melt and quench on the learned potential PET-MAD-S 1.6 (with VASP's single points, to correct its pressure), 6 runs (98 to 103 atoms): 5,652 to 10,372 s each on 4 vCPUs (AMD EPYC, Intel Xeon).", "r²SCAN+rVV10 relaxation in VASP, 6 runs (98 to 103 atoms): 624 to 3,049 s each on 16 vCPUs (AMD EPYC, Intel Xeon).", "r²SCAN response to a field in VASP, 4 runs (98 to 103 atoms): 2,715 to 4,446 s each on 16 vCPUs (AMD EPYC).", "r²SCAN+rVV10 force constants in VASP, 4 runs (98 to 103 atoms): 1,060 to 1,921 s each on 16 vCPUs (AMD EPYC, Intel Xeon).", "r²SCAN+rVV10 elastic constants in VASP, 6 runs (98 to 103 atoms): 1,641 to 5,587 s each on 16 vCPUs (AMD EPYC, Intel Xeon).", "HSE06 levels in VASP, 4 runs (98 to 103 atoms): 394 to 1,115 s each on 16 vCPUs (AMD EPYC).", "r²SCAN optical spectrum in VASP, 4 runs (98 to 103 atoms): 1,071 to 1,511 s each on 16 vCPUs (AMD EPYC).", "a step, with no result: 8,398 s on 16 vCPUs (AMD EPYC)."]}